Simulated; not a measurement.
{"material": "amorphous Si₅₂Al₃₆B₁₂ oxide", "nominal_atomic_percent": {"Al": 13.04, "B": 4.35, "O": 63.77, "Si": 18.84}, "how_its_cells_were_made": "The learned potential PET-MAD-S 1.6 cooled 6 melts of about 101 atoms (starting temperature 4300 to 4500 K) at 120 K/ps, with its pressure corrected to DFT's, to 45% of their starting temperature, and then to 300 K in a few ps. VASP, in r²SCAN+rVV10 without spin, then relaxed each glass's atoms and volume at 0 K. Springs kept the hot anions from pairing. So fast a quench leaves more disorder than a real glass has, and the composition may really crystallise or unmix.", "cell": "Number 1 of 6. One cell's values scatter about the glass's.", "atoms_in_the_cell": {"Al": 13, "B": 5, "O": 65, "Si": 19}, "structure": {"method": "A learned potential's quench, last relaxed in r²SCAN+rVV10 by our DFT code.", "cubic_cell_side_angstrom": 11.131, "positions_angstrom": {"Al": [[10.49, 2.68, 6.83], [6.63, 5.47, 9.03], [10.34, 8.28, 6.93], [3.94, 0.51, 6.79], [6.7, 10.93, 9.84], [2.3, 9.55, 10.16], [5.94, 5.29, 6.16], [0.23, 2.23, 1.27], [7.03, 7.89, 0.23], [3.67, 3.8, 8.19], [4.83, 9.6, 0.28], [3.18, 9.79, 4.06], [8.83, 7.25, 8.93]], "B": [[1.73, 1.86, 7.29], [11.03, 8.02, 10.6], [7.92, 3.26, 5.51], [4.43, 4.35, 10.49], [5.8, 1.89, 7.44]], "O": [[10.98, 9.82, 7.39], [5.93, 1.65, 1.63], [5.62, 6.47, 4.96], [4.27, 6.08, 2.78], [1.67, 5.96, 7.31], [4.45, 5.33, 0.35], [1.07, 8.34, 10.07], [11.09, 7.6, 0.92], [6.9, 5.91, 7.41], [4.5, 2.22, 7.68], [2.95, 10.15, 0.56], [9.44, 2.31, 9.04], [3.04, 0.01, 3.03], [0.56, 5.28, 9.58], [2.74, 7.36, 1.11], [7.29, 10.61, 8.25], [3.93, 8.83, 9.83], [10.75, 3.09, 2.65], [3.01, 6.61, 5.1], [1.04, 0.73, 1.49], [2.94, 4.17, 9.95], [6.69, 3.77, 5.67], [6.77, 2.22, 8.29], [11.01, 7.58, 5.54], [1.36, 5.25, 0.88], [5.02, 4.77, 9.21], [10.74, 4.29, 7.3], [2.35, 0.98, 6.5], [7.97, 4.36, 9.23], [3.38, 1.58, 0.92], [4.28, 8.49, 3.79], [9.82, 1.38, 0.66], [1.03, 6.77, 3.12], [5.32, 7.72, 0.83], [5.15, 0.39, 10.52], [1.73, 10.78, 9.08], [8.55, 8.38, 7.51], [1.57, 9.14, 4.23], [10.31, 6.77, 7.98], [5.87, 0.98, 6.39], [8.65, 2.93, 6.76], [9.75, 0.81, 3.26], [2.1, 3.06, 7.72], [7.86, 0.88, 10.45], [7.41, 6.82, 9.95], [10.32, 11.11, 9.58], [3.54, 7.7, 7.46], [8.56, 2.98, 4.35], [0.37, 1.4, 7.68], [10.21, 8.38, 3.29], [7.83, 10.98, 1.82], [5.96, 8.38, 8.02], [4.11, 5.05, 6.87], [10.06, 9.96, 1.29], [5.34, 10.22, 1.83], [6.53, 9.41, 10.66], [9.79, 8.07, 10.14], [10.87, 2.23, 5.22], [4.27, 10.34, 7.86], [6.84, 9.69, 5.84], [4.3, 10.64, 5.29], [6.45, 0.36, 3.91], [0.73, 3.01, 10.95], [8.34, 7.86, 1.39], [5.02, 3.11, 10.79]], "Si": [[5.92, 10.88, 5.26], [1.33, 6.7, 1.56], [4.21, 6.6, 1.26], [4.89, 1.7, 0.38], [0.28, 5.52, 8.0], [9.37, 1.13, 10.18], [2.57, 0.32, 1.56], [3.08, 6.35, 6.67], [1.43, 4.39, 10.61], [0.47, 8.0, 4.11], [7.15, 9.28, 7.39], [9.38, 0.2, 1.82], [0.3, 10.97, 8.4], [9.77, 8.44, 1.77], [10.03, 2.33, 3.87], [4.34, 6.95, 4.16], [8.15, 3.05, 8.39], [6.34, 0.22, 2.29], [4.42, 8.81, 8.25]]}}, "density": {"method": "The volume that VASP's r²SCAN+rVV10 gave after the learned potential's quench.", "known_error": "It was 4% from the measured density (root mean square) in 45 oxide glasses and dense films.", "g_per_cm3": 2.38}, "thermal_conductivity": {"method": "Calculated by the harmonic theory of Allen and Feldman, in r²SCAN+rVV10 without spin, by our plane-wave PAW DFT code. That relaxed the cell's atoms again at its volume, to 0.003 eV/Å, and found its force constants by perturbation theory, at 500 eV and Γ. They were interpolated to 4×4×4 wavevectors, with the long-ranged forces of the Born charges. A mode's diffusivity sums its couplings to the others by the heat flux, and we gave that sum's delta function a Gaussian's standard deviation of 1.5 meV, which is four spacings of the lower half of the modes. The modes have Bose–Einstein statistics, and the structure is frozen at every temperature. Anharmonicity, the long free paths of sound waves, any electrons' heat and a film's interfaces are left out.", "known_error": "It usually reads low, and it failed its check on films. For about 55 bulk oxide glasses at room temperature, it gave a median 0.8 of the measured value, and 0.65 to 1.1 for eight in ten. About a quarter of those were measured as diffusivities, which we multiplied by our own heat capacities. For 19 oxide and nitride films the median was 0.8 too, but that range was 0.5 to 1.6, and it predicted the changes between one laboratory's films no better than assuming none. In–Zn and In–Ga–Zn oxides read 0.45 to 0.75, and no oxide of Hf or Zr could be checked. Other temperatures are nearly unchecked, and the cold values can be much lower still, as Si₃N₄'s was at 100 K.", "at_300_k_w_per_m_k": 0.94, "along_x_y_and_z_at_300_k_w_per_m_k": [1.0, 0.819, 0.998], "by_temperature_w_per_m_k": {"100 K": 0.436, "150 K": 0.627, "200 K": 0.764, "250 K": 0.865, "300 K": 0.94, "400 K": 1.04, "500 K": 1.11, "600 K": 1.15}}, "dielectric_response": {"method": "Perturbation theory in r²SCAN+rVV10 by our DFT code, on a shifted 2×2×2 mesh, with the ions' part from the harmonic modes at Γ. One soft mode can dominate that part in a cell.", "known_error": "These weren't themselves checked against measurements. In 356 oxide cells both constants were a median 2% above those of a method in VASP, whose static constant erred by about 25% against measured oxides. That one was 1.6 to 1.8 times too high for five of nine films with much La or Zr, and only 0.4 to 0.6 of the four highest measured constants, those of Nb₂O₅, SrTa₂O₆, LaLuO₃ and a bismuth borate.", "electronic_dielectric_constant": 2.3, "static_dielectric_constant": 5.02, "mean_born_charges_e": {"Al": 2.72, "B": 2.29, "O": -1.66, "Si": 3.21}}, "run_times": ["r²SCAN+rVV10 relaxation, perturbation theory with a field and Allen–Feldman sums in our DFT code (102 atoms): 406 s on 16 vCPUs (AMD EPYC)."]}